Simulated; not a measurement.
{"formula": "CuAl3", "space_group": "P4_2/n", "property": "Bader charges", "method": {"name": "r²SCAN, with Bader's analysis of the density", "program": "our DFT code", "known_error": "In our tests on over 100 crystals, our DFT code's and VASP's mean charges of an element differed by 0.01 e in the median, and by about 0.3 e at most, in perchlorates, where our DFT code's match a calculation with all the electrons."}, "notes": ["Sites are numbered by element in the order of the structure's list, and are given only where an element's atoms differ by 0.05 e or more.", "A Bader charge is not an oxidation state: in a salt it's usually smaller, and in an alloy it also counts how the atoms share the space.", "Our own script averages the atoms' charges, and gives any maximum of the density on a bond between two like atoms of a non-metal or metalloid to those atoms.", "Electrons between the atoms, as in an electride, count as an atom's unless the density has a maximum there."], "structure": {"origin_choice": 2, "cell": {"a": 9.894, "c": 4.872}, "sites": [["Cu", "8g", 0.043, 0.2039, 0.0211], ["Al", "8g", 0.0287, 0.5795, 0.7454], ["Al", "8g", 0.1099, 0.2178, 0.5306], ["Al", "8g", 0.1433, 0.6678, 0.2314]], "relaxed_in": "r²SCAN", "starting_structure": "a calculated one from the Alexandria database"}, "values": {"mean_charges_e": {"Cu": -2.92, "Al": 0.97}, "charges_of_unlike_sites_e": {"Al1": 0.89, "Al2": 1.31, "Al3": 0.72}, "mean_basin_volumes_Å3": {"Cu": 24.9, "Al": 11.6}}, "ground_state": {"method": "r²SCAN", "program": "our DFT code", "energy_above_hull_meV_per_atom": 65, "magnetic_order": "none"}, "run_times": {"this_property": ["Our DFT code, r²SCAN single point with Bader charges (32 atoms, 180 k-points): 38 s on 16 vCPUs (AMD EPYC)."]}}